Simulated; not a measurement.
{"formula": "La7Pt3", "space_group": "P6_3mc", "property": "surface energy and work function", "of": {"face": "(0 0 0 1)", "terminations": ["La, with 3 La at 0.19 Å beneath it as cut", "3 Pt, with 3 La at 0.33 Å beneath it as cut"]}, "method": {"name": "r²SCAN on a slab", "program": "dft", "known_error": "In our r²SCAN tests, work functions were 0.2 eV too low on average and up to 0.7 (37 faces of 16 crystals), and five elements' mean surface energies within 21% of measurement; compounds' are untested."}, "notes": ["The surface stress is rough: in our test on one face of a metal, it went from 0.8 to 1.9 N/m with the mesh and the thickness.", "The cut breaks 19.4 La–La (3.56 to 4.01 Å) and 16.2 La–Pt (3.02 to 3.81 Å) bonds per nm², for the two new faces together.", "The slab's two sides differ, so its energy and stress are their means, and any pair of numbers is in the order of the terminations.", "The slab is bare and stoichiometric. A learned potential (PET-OMat) chose its cut and starting positions, from which r²SCAN relaxed it, with its middle held. A reconstruction may have been missed, and no other thickness was tried.", "The values leave out spin–orbit coupling."], "structure": {"cell": {"a": 10.347, "c": 6.618}, "sites": [["La", "2b", "1/3", "2/3", 0], ["La", "6c", 0.1265, 0.8735, 0.2189], ["La", "6c", 0.4636, 0.5364, 0.5283], ["Pt", "6c", 0.1883, 0.8117, 0.769]], "relaxed_in": "r²SCAN", "starting_structure": "a calculated one from the Materials Project", "slab": {"atoms": 40, "thickness_A": 13.2, "surface_cell": {"a": 10.35, "b": 10.35, "gamma": 120.0}}}, "values": {"mean_surface_energy_J_per_m2": 0.9, "work_function_eV": [2.71, 3.23], "mean_tensile_surface_stress_averaged_over_directions_N_per_m": -0.2, "outer_atoms_move_out_from_slab_middle_A": [{"La": -0.56}, {"Pt": -0.63}]}, "ground_state": {"method": "r²SCAN", "program": "dft", "energy_above_hull_meV_per_atom": 0, "magnetic_order": "none"}, "notes_on_the_results": {"notes": ["Another cut of this face gives 0.87 J/m², as the mean of its two sides."]}, "run_times": {"this_property": ["The learned potential PET-OMat, first guess at the structure, which DFT may not use (20 atoms): 8 s on 4 vCPUs (AMD EPYC).", "The learned potential PET-OMat, screening and relaxations of candidate slabs, 3 runs (at most 112 atoms): from 2.0 min (1 face) to 3.8 min (11 faces) on 16 vCPUs (AMD EPYC), summing to 8.7 min.", "r²SCAN relaxation in a fixed cell, 5 runs (cell with vacuum): from 69 s (40 atoms, 16 k-points, 6 steps) to 8.3 min (80 atoms, 12 k-points, 6 steps) on 16 vCPUs (AMD EPYC), summing to 18 min.", "r²SCAN single point, 9 runs: from 56 s (20 atoms, 360 k-points) to 8.7 min (80 atoms, 24 k-points, cell with vacuum) on 16 vCPUs (AMD EPYC), summing to 24 min.", "Together these used 14 vCPU-hours.", "These runs were for 5 cuts of its faces together."]}}